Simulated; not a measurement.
{"reaction": "AlMeCl2(OMe2) → AlMeCl2 + Me2O", "what": "Loss of OMe2 from dichloro(dimethyl ether)(methyl)aluminium as a neutral molecule, in the gas", "ligands": {"Me": "methyl", "OMe2": "dimethyl ether"}, "about": "Each species is calculated as one uncharged molecule in vacuum, in its lowest form found, whatever its form in a real solid, liquid or vapour. Molecules are chosen to fill series, and some have never been made.", "series": ["Loss of L from AlMeCl2L as a neutral molecule, in the gas"], "method": {"program": "The DFT code, in Gaussian basis sets, with all electrons and scalar relativity (X2C).", "structures": "Shapes, conformers and spins were searched with the learned potential OrbMol-v2. The lowest few of each spin were then relaxed in PBE0-D3(BJ), which also gave the harmonic vibrations. That used x2c-TZVPPall on C and H, and the energies' basis on other atoms.", "energies": "Single points on those structures, each with a search for lower electronic states, in x2c-TZVPPall (quadruple zeta from K on) with added diffuse functions, and with no counterpoise correction. Open shells are unrestricted, and so is a singlet where that lowers it. Each species has the spin that is lowest in ωB97M-V, which is the main method. ωB97M(2) is a double hybrid.", "CCSD(T)": "On restricted Hartree–Fock orbitals, in x2c-TZVPPall, plus MP2's change on going to x2c-QZVPPall with added diffuse functions. Hf to Hg instead have cc-pwCVTZ-PP and cc-pwCVQZ-PP, with core potentials. The valence is correlated, with any shells just under it, and the rest is frozen. It isn't extrapolated to a complete basis.", "thermal_terms": "An ideal gas at 1 bar, of rigid rotors with PBE0-D3(BJ)'s unscaled harmonic vibrations. The entropy of modes under about 100 cm⁻¹ is damped by Grimme's formula. Only one conformer counts, so entropies and free energies of floppy molecules are rough. All the methods share these terms, and the spin–orbit shift.", "charges_and_bond_orders": "Intrinsic charges and spin populations come from the DFT code's own form of intrinsic atomic orbitals, and bond orders are Wiberg–Mayer indices in similar orbitals.", "spin_orbit_coupling": "Only degenerate radicals' first-order lowering is counted, from their PBE0 orbitals, or for a free atom from the DFT code's built-in PBE atom."}, "check_against_measurements": "On 25 measured binding enthalpies of neutral ligands (mostly CO on transition metals, and amines and ethers on group 13), ωB97M-V is off by a mean of 13 kJ/mol (12%), and misses the marks that were set beforehand. Its changes between like molecules are 52% off, and 23 of the 27 clear ones have the right sign. The other methods' mean errors are PBE0-D3(BJ) 14% (a miss), r²SCAN-D4 17% (a miss), ωB97M(2) 27% (a miss), CCSD(T) 9.9% on 18. CCSD(T)'s leaves out 2 cases with a free Cu atom or opposed spins, withheld by a rule made after this check showed that such values can be far off.", "check_of_the_search": "Of 139 random reactions that were searched again, with 2.5 times the effort and other random starts, 0 of 263 species and 2 of 32 saddles came out over 4 kJ/mol lower. The largest fall in a barrier was 41 kJ/mol (13%). The reaction enthalpies moved by a mean of 0.1 kJ/mol (0.04%). That leaves out 1 whose repeat hadn't ended.", "products_less_reactants": {"enthalpy_at_298_K_kJ_per_mol": {"ωB97M-V": 117.1, "PBE0-D3(BJ)": 111.5, "r²SCAN-D4": 115.0, "ωB97M(2)": 116.7, "CCSD(T)": 118.9}, "agreement": "The 5 values agree on its sign. They span 7 kJ/mol, or 6% of ωB97M-V's.", "its_parts_kJ_per_mol": {"ωB97M-V electronic energy": 125.0, "spin–orbit shift": 0.0, "PBE0-D3(BJ) zero-point energy": -8.6, "heating to 298 K": 0.6}, "PBE0-D3(BJ)_entropy_at_298_K_J_per_mol_K": 166, "ωB97M-V_Gibbs_energy_at_1_bar_kJ_per_mol": {"298 K": 67, "500 K": 33, "700 K": 0}, "D3(BJ)_dispersion's_part_of_PBE0's_value_kJ_per_mol": 16.5}, "the_broken_bond_in_PBE0-D3(BJ)": {"ligand": "OMe2", "distances_Å": {"Al–O": 1.944}, "bond_order": 0.35, "relaxed_force_constant_N_per_m": 119, "ligand's_intrinsic_charge_e": 0.22, "ligand's_Bader_charge_e": 0.0, "electronic_energy_to_part_the_unrelaxed_fragments_kJ_per_mol": 152, "their_relaxation_afterwards_kJ_per_mol": {"the rest": -27, "the ligand": -5}}, "ceilings_on_the_rate": {"method": "A rough ceiling, as no path was searched: the equilibrium constant, times the rate at which the two products would rejoin if every collision of hard spheres 5 Å across did so, and at most kT/h. A barrier to rejoining, a change of spin or the need to line up makes the real rate lower, perhaps by powers of ten. It's the forward rate alone, in the high-pressure limit, so a small molecule at a reactor's pressure can be far slower, and a surface far faster. The rates aren't checked against measurements, and an error of 10 kJ/mol changes one 8-fold at 300 °C. The methods share their entropies, whose error can be tenfold too, and isn't in the spread.", "200 °C": {"log10_of_the_rate_per_s": {"ωB97M-V": 5.7, "PBE0-D3(BJ)": 6.3, "r²SCAN-D4": 5.9, "ωB97M(2)": 5.7, "CCSD(T)": 5.5}, "spread_across_methods_in_powers_of_ten": 0.8, "in_ωB97M-V": {"set_by": "the products' parting", "ΔH_kJ_per_mol": 114, "log10_of_the_prefactor_of_exp(−ΔH/RT)_per_s": 18.3}}, "300 °C": {"log10_of_the_rate_per_s": {"ωB97M-V": 7.9, "PBE0-D3(BJ)": 8.4, "r²SCAN-D4": 8.0, "ωB97M(2)": 7.9, "CCSD(T)": 7.7}, "spread_across_methods_in_powers_of_ten": 0.7, "in_ωB97M-V": {"set_by": "the products' parting", "ΔH_kJ_per_mol": 113, "log10_of_the_prefactor_of_exp(−ΔH/RT)_per_s": 18.1}}, "400 °C": {"log10_of_the_rate_per_s": {"ωB97M-V": 9.4, "PBE0-D3(BJ)": 9.8, "r²SCAN-D4": 9.5, "ωB97M(2)": 9.4, "CCSD(T)": 9.2}, "spread_across_methods_in_powers_of_ten": 0.6, "in_ωB97M-V": {"set_by": "the products' parting", "ΔH_kJ_per_mol": 111, "log10_of_the_prefactor_of_exp(−ΔH/RT)_per_s": 18.0}}}, "species": [{"species": "AlMeCl2(OMe2)", "name": "dichloro(dimethyl ether)(methyl)aluminium", "formula": "C3H9AlCl2O", "spin": "singlet", "starts_relaxed": {"by the learned potential": 40, "by DFT, until clearly higher": 2}, "in_PBE0-D3(BJ)": {"bonds_to_the_centre": [{"ligand": "Me", "count": 1, "distances_Å": {"Al–C": 1.941}, "bond_order": 0.79, "relaxed_force_constant_N_per_m": 239, "ligand's_intrinsic_charge_e": -0.4}, {"ligand": "Cl", "count": 2, "distances_Å": {"Al–Cl": 2.138}, "bond_order": 0.83, "relaxed_force_constant_N_per_m": 207, "ligand's_intrinsic_charge_e": -0.44}, {"ligand": "OMe2", "count": 1, "distances_Å": {"Al–O": 1.944}, "bond_order": 0.35, "relaxed_force_constant_N_per_m": 119, "ligand's_intrinsic_charge_e": 0.22}], "angles_degrees": {"C–Al–Cl": [117, 118], "C–Al–O": [105], "Cl–Al–Cl": [113], "Cl–Al–O": [98, 101]}, "centre's_charge_e": {"intrinsic": 1.03, "Bader": 2.41}, "dipole_moment_D": 5.83, "highest_filled_level_eV": -8.01, "orbital_gap_eV": 7.49, "zero_point_energy_kJ_per_mol": 319.9, "entropy_at_298_K_J_per_mol_K": 441, "strongest_harmonic_infrared_bands_[cm⁻¹,km/mol]": [[517, 111], [682, 79], [698, 92], [926, 80], [1091, 91]], "atoms_Å": "Al 0.000 0.000 0.000; C 0.812 -0.303 1.737; H 1.883 -0.091 1.673; H 0.408 0.343 2.521; H 0.715 -1.342 2.062; Cl -0.605 1.997 -0.469; Cl 0.808 -1.050 -1.667; C -2.559 -0.890 -1.081; O -1.763 -0.812 0.110; C -2.542 -0.473 1.263; H -1.895 -1.193 -1.886; H -2.994 0.087 -1.295; H -3.337 -1.637 -0.926; H -3.328 -1.218 1.383; H -2.970 0.523 1.140; H -1.874 -0.492 2.120"}}, {"species": "AlMeCl2", "name": "dichloro(methyl)aluminium", "formula": "CH3AlCl2", "spin": "singlet", "starts_relaxed": {"by the learned potential": 24, "by DFT, until clearly higher": 3}, "in_PBE0-D3(BJ)": {"bonds_to_the_centre": [{"ligand": "Me", "count": 1, "distances_Å": {"Al–C": 1.927}, "bond_order": 0.84, "relaxed_force_constant_N_per_m": 249, "ligand's_intrinsic_charge_e": -0.35}, {"ligand": "Cl", "count": 2, "distances_Å": {"Al–Cl": 2.09}, "bond_order": 0.95, "relaxed_force_constant_N_per_m": 259, "ligand's_intrinsic_charge_e": -0.37}], "angles_degrees": {"C–Al–Cl": [121, 122], "Cl–Al–Cl": [116]}, "centre's_charge_e": {"intrinsic": 1.09, "Bader": 2.35}, "dipole_moment_D": 2.06, "highest_filled_level_eV": -8.89, "orbital_gap_eV": 7.95, "zero_point_energy_kJ_per_mol": 101.7, "entropy_at_298_K_J_per_mol_K": 343, "strongest_harmonic_infrared_bands_[cm⁻¹,km/mol]": [[421, 20], [569, 106], [664, 36], [701, 89], [720, 125]], "atoms_Å": "Al 0.000 0.000 0.000; C -1.059 0.596 1.495; H -0.999 -0.094 2.337; H -2.108 0.681 1.201; H -0.736 1.586 1.824; Cl 0.456 1.287 -1.582; Cl 0.739 -1.949 -0.143"}}, {"species": "Me2O", "name": "dimethyl ether", "formula": "C2H6O", "smiles": "COC", "spin": "singlet"}], "run_times": ["search over shapes, conformers and spins, with the learned potential OrbMol-v2, 3 runs (7 to 16 atoms): 13 to 176 s each on 4 vCPUs (AMD EPYC).", "PBE0-D3(BJ) relaxations and vibrations, in the DFT code (16 atoms): 134 s on 8 vCPUs (AMD EPYC).", "single points in four functionals, with PBE0's charges and bond orders, in the DFT code (16 atoms): 79 s on 8 vCPUs (AMD EPYC).", "PBE0-D3(BJ) relaxations and vibrations, in the DFT code, 2 runs (7 to 9 atoms): 11 to 74 s each on 4 vCPUs (AMD EPYC).", "single points in four functionals, with PBE0's charges and bond orders, in the DFT code, 2 runs (7 to 9 atoms): 22 to 30 s each on 4 vCPUs (AMD EPYC).", "CCSD(T) in a triple-zeta basis, and MP2 in a quadruple-zeta one, in the DFT code (16 atoms): 176 s on 16 vCPUs (AMD EPYC).", "CCSD(T) in a triple-zeta basis, and MP2 in a quadruple-zeta one, in the DFT code, 2 runs (7 to 9 atoms): 9 to 20 s each on 8 vCPUs (AMD EPYC).", "PBE0-D3(BJ) single points of the two unrelaxed fragments, in the DFT code (7 atoms): 8 s on 4 vCPUs (AMD EPYC)."]}